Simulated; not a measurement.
{"formula": "KCdRuCl6", "space_group": "P312", "property": "Mössbauer parameters", "of": {"nucleus": "99Ru"}, "method": {"name": "r²SCAN+rVV10", "program": "dft", "known_error": "In our tests its isomer shifts missed 11 measured ones by 0.06 mm/s on average, of a range of 1.9."}, "notes": ["The parameters are for atoms at rest. Velocities are for the γ ray of 89.4 keV. The coupling is eQVzz, for the excited level's tabulated quadrupole moment Q of +231 mb (Stone, IAEA, INDC(NDS)-0833, 2021).", "The hyperfine field rests on the calculated magnetic order, leaves out its orbital and dipolar parts, which can be as large, and isn't given as a value. In our tests on two oxides, with parallel spins, it was 0.9 and 2.9 times the measured one.", "The isomer shift is against Ru metal, from the density at the nucleus by a straight line that is fitted to the measured shifts of 11 sites. Four of those are complex ions, which we calculated in salts of our own choice. We haven't compared this nucleus's calculated couplings with measured ones.", "The gradients are those of the magnetic state, whose order, uneven filling of the orbitals or slight distortion can give a site a gradient or an asymmetry that the structure's symmetry forbids.", "The gradient at Ru depends on how its open d shell is filled, which spin–orbit coupling, left out here, can change. In our tests on four salts of Fe with nearly degenerate d orbitals, the splittings were mostly 1.6 to 3 times too large.", "The remaining notes are on the crystal's structure and ground state.", "Without a U, the gap in r²SCAN+rVV10 of a compound with moments on an open d shell can be several times too narrow.", "r²SCAN+rVV10 can choose the wrong magnetic order, or give one to a crystal that really has none."], "caution": "The crystal's structure or ground state is in some doubt; see the notes after the results.", "structure": {"cell": {"a": 6.523, "c": 6.643}, "sites": [["K", "1a", 0, 0, 0], ["Cd", "1d", "1/3", "2/3", 0.5], ["Ru", "1f", "2/3", "1/3", 0.5], ["Cl", "6l", 0.3751, 0.0302, 0.2952]], "relaxed_in": "r²SCAN+rVV10", "starting_structure": "a calculated one from the Alexandria database"}, "values": {"sites": {"Ru": {"isomer_shift_mm_per_s": -0.64, "quadrupole_coupling_mm_per_s": 1.44, "Vzz_1e21_V_per_m2": 18.6, "asymmetry": 0.05, "Vzz_axis": "along c", "contact_hyperfine_field_T": null}}}, "ground_state": {"method": "r²SCAN+rVV10", "program": "dft", "energy_above_hull_meV_per_atom": 36, "magnetic_order": "antiferromagnetic"}, "notes_on_the_results": {"notes": ["At Ru the calculation gives a contact hyperfine field of size 19.6 T.", "By Löwdin's projections, Ru's d orbitals hold 6.76 electrons, and dxy + dx²−y² − (dxz + dyz)/2 − dz² is +0.57, with z along the axis of Vzz. These counts move charge from anions to cations, so they compare only between sites with like neighbours, and to about 0.03 electron. A positive imbalance makes Vzz more positive, but uneven p orbitals, which aren't counted, often outweigh it.", "The remaining notes are on the crystal's structure and ground state.", "The ground state leaves out spin–orbit coupling, which is strong on Ru, and can change or remove the moments, and with them the order and any gap."]}, "run_times": {"this_property": ["r²SCAN+rVV10 single point with electric field gradients (18 atoms, 96 k-points, spin-polarised): 84 s on 16 vCPUs (Intel Xeon).", "r²SCAN+rVV10 single point (18 atoms, 96 k-points, spin-polarised): 2.3 min on 16 vCPUs (Intel Xeon).", "Together these used 59 vCPU-minutes."]}}